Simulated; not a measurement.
{"film": "amorphous In–Ga oxide (In:Ga = 1:5)", "defect": "one added H", "method": "Plane-wave PAW DFT in VASP 6.6.1, with the potentials In_d, Ga_d_GW, Zn, O and H, at 450 eV, in a periodic amorphous cell of about 72 metal atoms, made self-consistent at the one k-point (¼, ¼, ¼). Each run begins with a rough one in PBEsol, which in a charged cell gives a BRMIX warning, as it starts from neutral atoms. Every run is a single point at a structure that r²SCAN relaxed in our DFT code, in a cell that a learned potential had quenched. A defect's structure is a minimum from a search about one site. It needn't be the lowest there, nor its charge the stable one. The cell has one defect for about 100 O, and a uniform background cancels any charge. Its O are matched to the perfect film's by the least movement, which also names any vacant site, and a distance from the defect is from the nearest of that site and its H. r²SCAN and LAK are meta-GGAs, and HSE06 is a screened hybrid. A shift is a core electron's binding energy, as XPS sees it, less its element's mean in the perfect cell. An initial-state shift has no hole, and is that of the depth of r²SCAN's 1s level, for the metals too. A shift with the hole comes from the cost in total energy of taking an electron from one atom's O 1s, In 3d, Ga 2p or Zn 2p shell and out of the cell, while the valence electrons relax, without spin, and the atoms and the other core electrons are held. That cost less the 1s level's depth is set against its mean over eight O, or two atoms of that metal, drawn at random from the perfect cell, and the difference is added to the initial-state shift. A defect's cell is aligned with the perfect one on the levels of the half of the atoms that lie furthest from the defect. The atoms described are any hydroxyl's O, the nearest metal to any H on metal and, where electrons are trapped, the nearby metal or pair of metals whose spheres gain most s electrons in r²SCAN. Beside an H, those must also match the metals that hold the electrons in our DFT code. If that leaves no O or no metal, the most changed one is added, which is that within 4 Å whose 1s level the defect moves most, up or down. In, Ga and Zn count as bonded to O within 2.65, 2.35 and 2.5 Å, and to H within 2.45, 2.2 and 2.25, and H to O within 1.3.", "film's_making": "The film is modelled by 8 cubic, periodic and stoichiometric cells of 180 atoms, with no surface and no hydrogen of their own. A learned potential cooled each from a melt, at 10 K/ps from 1,900 to 700 K, at no pressure. r²SCAN relaxed the cells to zero pressure, though a cube keeps a shear stress of about 1 GPa, and aged them: it put a vacancy (neutral, and +2) or a proton at each O, or a hydride beside each metal atom, relaxed, undid that and relaxed again, and kept any form that was over 0.04 eV lower with no O–O or metal–metal bond. A wider search can still find lower ones. A sputtered or ALD film isn't made so, and its structure may differ.", "known_errors": "An initial-state shift can have the wrong sign beside a defect: in our first 450 or so defects, r²SCAN's hole added 0.4 to 1.0 eV at a hydroxyl, and took 0.3 to 1.0 eV from a metal with trapped electrons, 0.2 ± 0.1 from a hydride's metal and 0.1 ± 0.2 from an O beside a vacancy. Beside a charged defect that was alone, with no free carriers, the shifts would be roughly 0.2 eV higher for each positive charge and lower for each negative one, which can be 100% of them, and that isn't added. The few drawn atoms leave the zero of the shifts with a hole unsure by about 0.04 eV, or 8% of a shift of 0.5 eV. In five defects' cells, a cutoff of 600 eV or four k-points moved r²SCAN's shifts by at most 0.01 eV, or 2% of their mean size. Between gases, such shifts were within about 5% of those of PySCF with all electrons, though each metal had only two or three gases. No larger cell was tried, and no second code has repeated a film.", "lab_check": "Against hydroxyls' measured O 1s shifts in eight crystalline hydroxides and oxyhydroxides, r²SCAN's were 14% (0.16 eV) off on average, mostly too small, which passes our bar of 25%. LAK's and HSE06's were 12% off. In amorphous InGaZnO₄, ZnGa₂O₄ and ZnAl₂O₄, seven separations of O 1s from a metal's line, less the same in that metal's own oxide, were 92% (0.23 eV) off in r²SCAN, which misses that bar, though the sources themselves scatter by 0.1 to 0.3 eV. The shifts of metal–metal bonds in GaSe and InSe had the right sign and were 33% too small, but are too few for a test. No shift at a vacancy or a hydride was checked.", "series": "XPS shifts: added H atoms in amorphous In–Ga oxide (In:Ga = 1:5)", "cell": {"name": "cell 3, site 161", "atoms_with_no_defect": "In12 Ga60 O108", "side_Å": 13.06, "film's_density_g/cm³": 5.5}, "charge": "−1", "hydrogen_is": "H on metal", "atoms_within_4_Å_of_the_defect_or_described_below,_by_their_numbers_in_this_cell,_xyz_in_Å": "H 180: 0.00 0.00 0.00; Ga 31: -1.20 -0.01 0.96; O 129: 2.13 0.87 -0.39; Ga 46: 1.09 1.87 -1.58; O 147: -1.62 -1.83 1.27; O 128: -0.69 0.80 2.60; O 112: -2.81 0.31 0.13; O 125: 1.35 -2.48 0.28; O 132: -0.81 -0.17 -2.75; Ga 49: -0.40 -2.84 0.32; O 161: -0.72 2.23 -1.75; O 80: 0.38 2.96 0.68; O 117: -1.00 -2.53 -1.41; In 7: -2.56 -0.88 -1.74; Ga 39: 2.80 1.31 1.28; Ga 12: 0.18 2.46 2.46; Ga 18: -1.22 3.27 -0.29; O 86: 0.53 -1.87 2.92; In 10: 0.29 -1.82 -3.00; Ga 22: 2.29 -2.04 1.80; O 169: 2.10 0.92 -2.84; O 95: 3.07 -0.32 2.20; O 85: 2.28 -1.88 -2.48; O 78: -2.32 2.87 1.15; Ga 55: -0.42 -0.60 3.81; Ga 70: -1.43 1.47 -3.41", "about_this_form": ["This form came from a search for H on metal, which usually isn't the lowest at this charge: in r²SCAN a hydroxyl beside a metal–metal bond is often lower.", "The film doesn't go back once this defect is undone, so its changes include a lasting rearrangement."], "atoms": [{"line": "O 1s of atom 129", "is": "the most changed O within 4 Å", "neighbours_(and_how_many_O_each_metal_has)": "Ga at 1.85 Å (4 O), Ga at 1.87 Å (4 O), Ga at 2.04 Å (5 O)", "from_the_defect_Å": 2.33, "in_the_perfect_film": "Ga at 1.90 Å (4 O), Ga at 1.93 Å (5 O), Ga at 1.95 Å (4 O)", "moved_from_there_Å": 1.39, "initial-state_shift_in_r²SCAN_eV": -0.13, "of_which_the_change_from_the_perfect_film_eV": -0.73, "shift_with_the_hole_eV": {"r²SCAN": -0.22, "LAK": -0.23, "HSE06": -0.22}}, {"line": "Ga 2p of atom 31", "is": "the nearest metal to an H on metal", "neighbours": "O at 1.84, 1.90 and 1.90 Å; H at 1.53 Å; nearest metal Ga at 3.00 Å", "from_the_defect_Å": 1.53, "in_the_perfect_film": "O at 1.90, 1.93, 1.94, 1.99 and 2.03 Å; nearest metal Ga at 2.73 Å", "moved_from_there_Å": 0.59, "initial-state_shift_in_r²SCAN_eV": 0.17, "of_which_the_change_from_the_perfect_film_eV": -0.24, "shift_with_the_hole_eV": {"r²SCAN": 0.12, "LAK": 0.11, "HSE06": 0.1}}], "other_atoms_within_4_Å": {"columns": "the atom (and its neighbours), its distance from the defect in Å, its initial-state shift in r²SCAN, and the change in that from the perfect film, in eV", "rows": ["Ga 46 (4 O) 2.68 0.27 -0.43", "O 147 (Ga3) 2.76 0.30 -0.06", "O 128 (Ga3) 2.80 0.86 0.55", "O 112 (InGa2) 2.83 -0.05 0.03", "O 125 (Ga3) 2.84 0.00 -0.10", "O 132 (In2Ga) 2.87 -0.61 -0.26", "Ga 49 (4 O) 2.88 0.02 -0.01", "O 161 (Ga3) 2.92 0.22 0.19", "O 80 (InGa2) 3.06 0.23 0.41", "O 117 (In3Ga) 3.07 -0.05 -0.08", "In 7 (6 O, was 5 O) 3.22 0.07 -0.16", "Ga 39 (4 O) 3.35 0.32 -0.06", "Ga 12 (4 O) 3.48 0.19 0.32", "Ga 18 (4 O) 3.50 -0.12 -0.02", "O 86 (InGa2, was Ga3) 3.51 -0.36 -0.19", "In 10 (5 O) 3.52 -0.27 -0.05", "Ga 22 (5 O) 3.56 0.05 -0.05", "O 169 (Ga3) 3.65 0.04 -0.58", "O 95 (Ga3) 3.79 0.78 0.07", "O 85 (InGa2) 3.86 0.07 0.20", "O 78 (InGa2) 3.87 0.10 0.09", "Ga 55 (4 O) 3.88 0.47 -0.09", "Ga 70 (5 O) 3.98 -0.34 -0.02"]}, "initial-state_shifts_in_r²SCAN_of_the_cell's_108_O": {"mean_change_from_the_perfect_film_of_the_14_within_4_Å_eV": -0.03, "greatest_eV": {"here": 0.86, "at_the_same_sites_in_the_perfect_film": 0.94}, "number_over_+0.8_eV": {"here": 4, "at_the_same_sites_in_the_perfect_film": 2}}, "rough_addition_to_the_shifts_beside_the_defect_if_it_were_alone,_with_no_background_or_free_carriers,_as_a_point_charge_in_the_film's_calculated_static_permittivity_eV": -0.22, "mean_seconds_for_one_hole_on_16_vCPUs,_with_the_last_two_starting_from_r²SCAN's_orbitals": {"the start in PBEsol": 292, "r²SCAN": 469, "LAK": 602, "HSE06": 3136}, "run_times": ["r²SCAN ground state, with core levels and field gradients, in VASP, 2 runs (180 to 181 atoms): 635 to 642 s each on 16 vCPUs (AMD EPYC, Intel Xeon).", "single points with a core hole in r²SCAN, then LAK, then HSE06, in VASP, 2 runs (181 atoms): 4,231 to 4,770 s each on 16 vCPUs (AMD EPYC, Intel Xeon).", "LAK ground state, with core levels and field gradients, in VASP (181 atoms): 1,082 s on 16 vCPUs (AMD EPYC).", "HSE06 ground state, with core levels and field gradients, in VASP (181 atoms): 3,750 s on 16 vCPUs (AMD EPYC)."]}